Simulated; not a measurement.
{"formula": "Ba4GeBr4", "space_group": "C2/m", "property": "effective masses", "method": {"name": "r²SCAN+rVV10 without spin–orbit coupling or phonons, as the bare bands' conductivity masses, averaged over each edge's carriers at 300 K", "program": "The DFT code and BoltzTraP2 26.3.1", "known_error": "In our tests against HSE06 with spin–orbit coupling, r²SCAN's mean masses were 8% off for the electrons of 12 semiconductors and 13% off for the holes of nine, which were mostly too light."}, "notes": ["A carrier's mass is the harmonic mean over directions.", "The distance to the next band is the least at one k-point, among the states within 0.1 eV of the edge.", "Values are capped at 50 mₑ. A heavier mass is only rough, and the interpolation's noise can make it far too light.", "Coordinates of k are in the reciprocal axes of the conventional cell."], "caution": "The crystal's structure or ground state is in some doubt; see the notes after the results.", "values": {"electron_mass_mₑ": 0.57, "electron_masses_by_direction_mₑ": {"along b": 0.38, "at 6° from [10−1]": 0.55, "at 28° from [101]": 1.1}, "electron_density_of_states_mass_mₑ": 0.6, "effective_density_of_conduction_states_at_300_K_per_cm3": 1.2e+19, "conduction_bottom_at": "zone-boundary point k = (1, 0, 0)", "distance_to_the_next_conduction_band_eV": 0.87, "hole_mass_mₑ": 1.7, "hole_masses_by_direction_mₑ": {"along b": 0.63, "at 25° from [101]": 5.5, "at 10° from [10−1]": "over 50"}, "hole_density_of_states_mass_mₑ": 3.7, "effective_density_of_valence_states_at_300_K_per_cm3": 1.8e+20, "valence_top_at": "Γ", "distance_to_the_next_valence_band_eV": 0.17}, "structure": {"cell": {"a": 16.396, "b": 4.945, "c": 8.915, "beta": 108.81}, "sites": [["Ba", "4i", 0.1666, 0, 0.2965], ["Ba", "4i", 0.417, 0, 0.1543], ["Ge", "2a", 0, 0, 0], ["Br", "4i", 0.2363, 0, 0.8221], ["Br", "4i", 0.389, 0, 0.5212]], "relaxed_in": "r²SCAN+rVV10", "starting_structure": "a calculated one from the Alexandria database"}, "ground_state": {"method": "r²SCAN+rVV10", "program": "dft", "energy_above_hull_meV_per_atom": 11, "magnetic_order": "none"}, "notes_on_the_results": {"notes": ["Holes, whose edge lies at Γ: 0.63 mₑ along b, 5.48 at 25° from [101] and 58 at 10° from [10−1], with a harmonic mean of 1.68. Their density-of-states mass, with all bands and valleys, is 3.66 mₑ. At the edge's own wavevector, the next band lies 0.32 eV lower. Among the states within 0.1 eV of the edge, that vertical distance falls to about 0.17 eV.", "The remaining notes are on the crystal's structure and ground state.", "The crystal's relaxation moved far from the starting structure.", "At its size, the gap in r²SCAN+rVV10 is typically 20 to 40% too narrow, by our tests, and can be under half the real one."]}, "run_times": {"this_property": ["r²SCAN+rVV10 single point with band energies, 5 runs (9 atoms, 80 k-points): from 8 s (bands at 50 k-points) to 35 s (bands at 320 k-points) on 16 vCPUs (Intel Xeon), summing to 1.9 min.", "r²SCAN+rVV10 single point with band energies (9 atoms, 80 k-points, bands at 1 k-point): 21 s on 4 vCPUs (Intel Xeon).", "BoltzTraP2, band interpolation and Boltzmann transport (9 atoms, 4 bands, 562 irreducible k-points): 5 s on 4 vCPUs (AMD EPYC).", "Together these used 32 vCPU-minutes."]}}